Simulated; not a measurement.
{"material": "Si₀.₆₈₇₅Ge₀.₃₁₂₅/Si on Si₀.₇₅Ge₀.₂₅(001)", "family": "junctions of silicon, germanium and tin", "design": {"substrate": "Si0.75Ge0.25", "face": "001", "first": "Si0.6875Ge0.3125", "second": "Si"}, "junction": "Si₀.₆₈₇₅Ge₀.₃₁₂₅/Si on Si₀.₇₅Ge₀.₂₅(001)", "substrate": "Si0.75Ge0.25", "face": "001", "method": "VASP. Each layer is strained to the substrate's lattice and relaxed in r²SCAN+rVV10. Its band edges are HSE06's, plus the shift that spin–orbit coupling gives the valence edge in r²SCAN. A superlattice of the two, relaxed in r²SCAN, lines them up. An alloy's conduction edge is the centre of its lowest unfolded valley. Its valence edge comes from the centre of its cell's three top levels, split again by the standard three-band formula, with its parents' calculated splitting under this strain and the cell's own strength of spin–orbit coupling.", "check_against_measurements": {"summary": "Against 19 measured junctions on (001), the barrier for holes missed by 0.10 eV on average, which passed narrowly. Most were measured by only one laboratory each, 17 have pure silicon as one side, and only three differ in tin, by up to 10%. The four barriers for electrons all join silicon to alloys with at most 35% germanium, so those in germanium-rich or tin alloys are unchecked, as are junctions of germanium with its tin alloys, the (110) face and the gaps.", "properties": {"barrier for holes": {"bar": "met", "least_change_taken_as_resolved": "0.2 eV"}, "barrier for electrons": {"bar": "missed, with only four measured junctions against the six needed, though those were 0.05 eV off on average", "least_change_taken_as_resolved": "0.2 eV"}}}, "limits": "The atoms are at rest and the interfaces abrupt. Each layer is taken as coherent and uniform, whether or not it could be grown so. This method's gaps are mostly too small, by up to about 0.3 eV in cubic III–V compounds, 0.5 in cubic II–VI ones and 0.9 in ZnO, so it can close a narrow gap that is really open. Against the centre of the top levels in cells of 256 atoms, in r²SCAN without spin–orbit coupling, an alloy's valence edge was mostly within 0.04 eV, but up to 0.12 too low in alloys of very unlike anions, whose highest, partly localised level lay up to 0.18 above it. The small cell also mixes the valleys, so the conduction edge can lie 0.3 eV above the cell's lowest level, and is then uncertain by about 0.1.", "definition": "A barrier is the step in energy that a carrier meets in passing from the first layer into the second, as the mean of the superlattice's two interfaces. For electrons it is the second layer's conduction edge less the first's, and for holes the first layer's valence edge less the second's.", "barriers_eV": {"HSE06": {"electrons": -0.252, "holes": 0.163}, "HSE06 with spin–orbit coupling": {"electrons": -0.252, "holes": 0.204}}, "alignment_as_calculated": "of type II, with electrons in the second layer and holes in the first, whose edges lie 0.76 eV apart", "first_layer": {"material": "Si0.6875Ge0.3125", "cell": "one special quasirandom structure of 32 atoms", "unstrained_a_by_Vegards_law_A": 5.5, "mean_strain_in_plane_percent": -0.25, "strain_along_growth_axis_percent": -0.05, "mean_tensile_stress_in_plane_GPa": -0.2, "mean_bond_lengths_A": {"Ge–Ge": 2.427, "Si–Ge": 2.391, "Si–Si": 2.355}, "band_gap_eV": {"HSE06": 1.054, "HSE06 with spin–orbit coupling": 1.009}, "HSE06_valleys_above_conduction_edge_eV": {"Δ": [0.01, 0.01, 0.0], "X": [0.11, 0.1, 0.1], "L": [0.69, 0.71, 0.71, 0.7], "Γ": [2.05]}, "splitting_of_top_two_valence_bands_from_its_parents_under_this_strain_eV": 0.022, "small_cells_own_highest_level_above_the_valence_edge_eV": -0.0, "structure_before_relaxing": {"cell_A": [[7.758, 0.0, 0.0], [0.0, 7.758, 0.0], [0.0, 0.0, 11.026]], "symbols": ["Si", "Si", "Ge", "Si", "Ge", "Si", "Si", "Si", "Si", "Si", "Si", "Si", "Si", "Ge", "Si", "Si", "Ge", "Si", "Ge", "Si", "Si", "Si", "Si", "Si", "Si", "Ge", "Ge", "Ge", "Ge", "Ge", "Si", "Si"], "positions_A": [[0.0, 0.0, 0.689], [1.94, 0.0, 2.067], [1.94, 1.94, 3.446], [0.0, 1.94, 4.824], [0.0, 0.0, 6.202], [1.94, 0.0, 7.581], [1.94, 1.94, 8.959], [0.0, 1.94, 10.337], [0.0, 3.879, 0.689], [1.94, 3.879, 2.067], [1.94, 5.819, 3.446], [0.0, 5.819, 4.824], [0.0, 3.879, 6.202], [1.94, 3.879, 7.581], [1.94, 5.819, 8.959], [0.0, 5.819, 10.337], [3.879, 0.0, 0.689], [5.819, 0.0, 2.067], [5.819, 1.94, 3.446], [3.879, 1.94, 4.824], [3.879, 0.0, 6.202], [5.819, 0.0, 7.581], [5.819, 1.94, 8.959], [3.879, 1.94, 10.337], [3.879, 3.879, 0.689], [5.819, 3.879, 2.067], [5.819, 5.819, 3.446], [3.879, 5.819, 4.824], [3.879, 3.879, 6.202], [5.819, 3.879, 7.581], [5.819, 5.819, 8.959], [3.879, 5.819, 10.337]]}, "structure_after_relaxing": {"cell_A": [[7.758, 0.0, 0.0], [0.0, 7.758, 0.0], [0.0, 0.0, 10.995]], "symbols": ["Si", "Si", "Ge", "Si", "Ge", "Si", "Si", "Si", "Si", "Si", "Si", "Si", "Si", "Ge", "Si", "Si", "Ge", "Si", "Ge", "Si", "Si", "Si", "Si", "Si", "Si", "Ge", "Ge", "Ge", "Ge", "Ge", "Si", "Si"], "positions_A": [[0.004, 0.001, 0.677], [1.908, -0.02, 2.052], [1.936, 1.939, 3.425], [0.005, 1.955, 4.83], [0.007, -0.003, 6.208], [1.96, 0.004, 7.595], [1.933, 1.915, 8.959], [0.007, 1.926, 10.313], [0.027, 3.879, 0.646], [1.938, 3.899, 2.03], [1.911, 5.819, 3.403], [0.029, 5.802, 4.81], [0.005, 3.882, 6.16], [1.907, 3.876, 7.59], [1.937, 5.844, 8.953], [0.003, 5.833, 10.308], [3.875, -0.004, 0.684], [5.85, 0.004, 2.032], [5.823, 1.913, 3.449], [3.874, 1.904, 4.825], [3.872, 0.021, 6.228], [5.799, 0.001, 7.591], [5.825, 1.92, 8.964], [3.872, 1.956, 10.294], [3.85, 3.883, 0.65], [5.818, 3.874, 2.008], [5.849, 5.843, 3.424], [3.85, 5.857, 4.803], [3.876, 3.858, 6.178], [5.853, 3.88, 7.584], [5.822, 5.84, 8.958], [3.876, 5.802, 10.288]]}}, "second_layer": {"material": "Si", "cell": "four atoms", "unstrained_a_by_Vegards_law_A": 5.432, "mean_strain_in_plane_percent": 0.99, "strain_along_growth_axis_percent": -0.77, "mean_tensile_stress_in_plane_GPa": 1.8, "mean_bond_lengths_A": {"Si–Si": 2.362}, "band_gap_eV": {"HSE06": 0.964, "HSE06 with spin–orbit coupling": 0.961}, "HSE06_valleys_above_conduction_edge_eV": {"Δ": [0.16, 0.16, 0.0], "X": [0.31, 0.31, 0.16], "L": [1.12, 1.12, 1.12, 1.12], "Γ": [2.22]}, "r2SCAN_splitting_of_top_two_valence_bands_eV": 0.117, "structure_before_relaxing": {"cell_A": [[3.879, 0.0, 0.0], [0.0, 3.879, 0.0], [0.0, 0.0, 5.382]], "symbols": ["Si", "Si", "Si", "Si"], "positions_A": [[0.0, 0.0, 0.673], [1.94, 0.0, 2.018], [1.94, 1.94, 3.364], [0.0, 1.94, 4.709]]}, "structure_after_relaxing": {"cell_A": [[3.879, 0.0, 0.0], [0.0, 3.879, 0.0], [0.0, 0.0, 5.39]], "symbols": ["Si", "Si", "Si", "Si"], "positions_A": [[-0.0, 0.0, 0.674], [1.94, -0.0, 2.021], [1.94, 1.94, 3.369], [0.0, 1.94, 4.716]]}}, "superlattice_before_relaxing": {"cell_A": [[7.758, 0.0, 0.0], [0.0, 7.758, 0.0], [0.0, 0.0, 32.663]], "symbols": ["Si", "Si", "Ge", "Si", "Ge", "Si", "Si", "Si", "Si", "Si", "Si", "Si", "Si", "Ge", "Si", "Si", "Ge", "Si", "Ge", "Si", "Si", "Si", "Si", "Si", "Si", "Ge", "Ge", "Ge", "Ge", "Ge", "Si", "Si", "Si", "Si", "Ge", "Si", "Si", "Si", "Si", "Si", "Ge", "Si", "Ge", "Si", "Si", "Ge", "Ge", "Ge", "Si", "Si", "Si", "Si", "Si", "Si", "Si", "Si", "Si", "Si", "Si", "Si", "Si", "Si", "Si", "Si", "Si", "Si", "Si", "Si", "Si", "Si", "Si", "Si", "Si", "Si", "Si", "Si", "Si", "Si", "Si", "Si", "Si", "Si", "Si", "Si", "Si", "Si", "Si", "Si", "Si", "Si", "Si", "Si", "Si", "Si", "Si", "Si"], "positions_A": [[0.004, 0.001, 0.677], [1.908, 7.738, 2.052], [1.936, 1.939, 3.425], [0.005, 1.955, 4.83], [0.007, 7.755, 6.208], [1.96, 0.004, 7.595], [1.933, 1.915, 8.959], [0.007, 1.926, 10.313], [0.027, 3.879, 0.646], [1.938, 3.899, 2.03], [1.911, 5.819, 3.403], [0.029, 5.802, 4.81], [0.005, 3.882, 6.16], [1.907, 3.876, 7.59], [1.937, 5.844, 8.953], [0.003, 5.833, 10.308], [3.875, 7.754, 0.684], [5.85, 0.004, 2.032], [5.823, 1.913, 3.449], [3.874, 1.904, 4.825], [3.872, 0.021, 6.228], [5.799, 0.001, 7.591], [5.825, 1.92, 8.964], [3.872, 1.956, 10.294], [3.85, 3.883, 0.65], [5.818, 3.874, 2.008], [5.849, 5.843, 3.424], [3.85, 5.857, 4.803], [3.876, 3.858, 6.178], [5.853, 3.88, 7.584], [5.822, 5.84, 8.958], [3.876, 5.802, 10.288], [0.004, 0.001, 11.672], [1.908, 7.738, 13.047], [1.936, 1.939, 14.42], [0.005, 1.955, 15.825], [0.027, 3.879, 11.641], [1.938, 3.899, 13.025], [1.911, 5.819, 14.398], [0.029, 5.802, 15.805], [3.875, 7.754, 11.679], [5.85, 0.004, 13.027], [5.823, 1.913, 14.444], [3.874, 1.904, 15.82], [3.85, 3.883, 11.645], [5.818, 3.874, 13.003], [5.849, 5.843, 14.419], [3.85, 5.857, 15.798], [0.0, 0.0, 17.166], [1.94, 0.0, 18.514], [1.94, 1.94, 19.861], [0.0, 1.94, 21.209], [0.0, 0.0, 22.556], [1.94, 0.0, 23.904], [1.94, 1.94, 25.251], [0.0, 1.94, 26.599], [0.0, 0.0, 27.946], [1.94, 0.0, 29.294], [1.94, 1.94, 30.641], [0.0, 1.94, 31.989], [0.0, 3.879, 17.166], [1.94, 3.879, 18.514], [1.94, 5.819, 19.861], [0.0, 5.819, 21.209], [0.0, 3.879, 22.556], [1.94, 3.879, 23.904], [1.94, 5.819, 25.251], [0.0, 5.819, 26.599], [0.0, 3.879, 27.946], [1.94, 3.879, 29.294], [1.94, 5.819, 30.641], [0.0, 5.819, 31.989], [3.879, 0.0, 17.166], [5.819, 0.0, 18.514], [5.819, 1.94, 19.861], [3.879, 1.94, 21.209], [3.879, 0.0, 22.556], [5.819, 0.0, 23.904], [5.819, 1.94, 25.251], [3.879, 1.94, 26.599], [3.879, 0.0, 27.946], [5.819, 0.0, 29.294], [5.819, 1.94, 30.641], [3.879, 1.94, 31.989], [3.879, 3.879, 17.166], [5.819, 3.879, 18.514], [5.819, 5.819, 19.861], [3.879, 5.819, 21.209], [3.879, 3.879, 22.556], [5.819, 3.879, 23.904], [5.819, 5.819, 25.251], [3.879, 5.819, 26.599], [3.879, 3.879, 27.946], [5.819, 3.879, 29.294], [5.819, 5.819, 30.641], [3.879, 5.819, 31.989]]}, "superlattice_after_relaxing": {"cell_A": [[7.758, 0.0, 0.0], [0.0, 7.758, 0.0], [0.0, 0.0, 32.663]], "symbols": ["Si", "Si", "Ge", "Si", "Ge", "Si", "Si", "Si", "Si", "Si", "Si", "Si", "Si", "Ge", "Si", "Si", "Ge", "Si", "Ge", "Si", "Si", "Si", "Si", "Si", "Si", "Ge", "Ge", "Ge", "Ge", "Ge", "Si", "Si", "Si", "Si", "Ge", "Si", "Si", "Si", "Si", "Si", "Ge", "Si", "Ge", "Si", "Si", "Ge", "Ge", "Ge", "Si", "Si", "Si", "Si", "Si", "Si", "Si", "Si", "Si", "Si", "Si", "Si", "Si", "Si", "Si", "Si", "Si", "Si", "Si", "Si", "Si", "Si", "Si", "Si", "Si", "Si", "Si", "Si", "Si", "Si", "Si", "Si", "Si", "Si", "Si", "Si", "Si", "Si", "Si", "Si", "Si", "Si", "Si", "Si", "Si", "Si", "Si", "Si"], "positions_A": [[0.005, 0.002, 0.668], [1.903, 7.739, 2.054], [1.935, 1.937, 3.432], [0.005, 1.954, 4.836], [0.007, 7.756, 6.214], [1.96, 0.004, 7.6], [1.933, 1.914, 8.963], [0.007, 1.924, 10.316], [0.029, 3.877, 0.662], [1.939, 3.898, 2.041], [1.909, 5.821, 3.408], [0.029, 5.804, 4.815], [0.005, 3.882, 6.163], [1.907, 3.876, 7.594], [1.937, 5.845, 8.957], [0.003, 5.835, 10.31], [3.874, 7.754, 0.687], [5.854, 0.004, 2.032], [5.823, 1.911, 3.453], [3.874, 1.902, 4.83], [3.872, 0.022, 6.234], [5.799, 0.001, 7.596], [5.825, 1.919, 8.968], [3.872, 1.956, 10.296], [3.848, 3.883, 0.661], [5.817, 3.874, 2.018], [5.851, 5.846, 3.429], [3.849, 5.86, 4.807], [3.876, 3.858, 6.181], [5.853, 3.88, 7.588], [5.822, 5.841, 8.961], [3.875, 5.803, 10.29], [0.004, 0.0, 11.68], [1.91, 7.739, 13.054], [1.935, 1.946, 14.423], [0.007, 1.943, 15.833], [0.028, 3.88, 11.636], [1.935, 3.898, 13.02], [1.909, 5.812, 14.398], [0.031, 5.814, 15.812], [3.875, 7.755, 11.682], [5.848, 0.004, 13.035], [5.824, 1.92, 14.446], [3.874, 1.937, 15.825], [3.85, 3.883, 11.646], [5.821, 3.874, 12.999], [5.851, 5.837, 14.422], [3.848, 5.824, 15.802], [0.011, -0.003, 17.162], [1.935, 0.004, 18.528], [1.937, 1.941, 19.871], [-0.002, 1.939, 21.212], [-0.001, -0.001, 22.556], [1.94, -0.0, 23.901], [1.94, 1.939, 25.247], [-0.001, 1.938, 26.592], [-0.003, 0.0, 27.939], [1.939, -0.001, 29.278], [1.937, 1.938, 30.62], [0.01, 1.94, 31.98], [0.006, 3.882, 17.167], [1.939, 3.876, 18.522], [1.94, 5.818, 19.865], [-0.001, 5.819, 21.209], [-0.001, 3.88, 22.556], [1.94, 3.879, 23.901], [1.94, 5.819, 25.248], [-0.001, 5.819, 26.592], [-0.001, 3.878, 27.935], [1.937, 3.879, 29.28], [1.935, 5.819, 30.622], [0.005, 5.818, 31.982], [3.869, 0.021, 17.183], [5.825, -0.001, 18.508], [5.822, 1.94, 19.857], [3.882, 1.94, 21.208], [3.88, -0.0, 22.554], [5.818, -0.001, 23.902], [5.818, 1.939, 25.246], [3.88, 1.939, 26.594], [3.881, -0.0, 27.94], [5.819, 0.001, 29.292], [5.82, 1.944, 30.64], [3.868, 1.958, 31.97], [3.875, 3.861, 17.177], [5.82, 3.881, 18.511], [5.819, 5.819, 19.86], [3.88, 5.818, 21.208], [3.881, 3.879, 22.555], [5.818, 3.879, 23.902], [5.818, 5.818, 25.247], [3.88, 5.819, 26.594], [3.88, 3.879, 27.939], [5.821, 3.878, 29.285], [5.822, 5.814, 30.633], [3.874, 5.8, 31.962]]}, "run_times": ["r²SCAN+rVV10 relaxation of a strained layer in VASP, 2 runs (4 to 32 atoms): 111 to 1,144 s each on 16 vCPUs (AMD EPYC).", "r²SCAN and HSE06 levels of a strained layer in VASP, 2 runs (4 to 32 atoms): 34 to 1,351 s each on 16 vCPUs (AMD EPYC, Intel Xeon).", "r²SCAN levels of a strained layer, without and with spin–orbit coupling, in VASP, 2 runs (4 to 32 atoms): 35 to 478 s each on 16 vCPUs (AMD EPYC, Intel Xeon).", "r²SCAN relaxation of the superlattice in VASP (96 atoms): 531 s on 60 vCPUs (AMD EPYC)."]}